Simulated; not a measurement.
{"formula": "LaPdGa", "space_group": "Pnma", "property": "electron–phonon coupling and superconductivity", "method": {"name": "Harmonic phonons and their coupling to the electrons by linear response in r²SCAN, without spin–orbit coupling, and then the isotropic Eliashberg equations, with an assumed μ* of 0.13, the conventional value (arXiv:cond-mat/9604124), which we take at the phonons' root mean square energy", "program": "our DFT code", "known_error": "In our tests on 39 superconductors it gave 0.3 to 5.5 times the measured transition temperature, and typically 1.3 times, on 20 its λ was typically 1.5 times the value inferred from experiment, and a few metals that hardly superconduct, or don't, got transitions of up to 12 K."}, "notes": ["The mesh of phonons stands for a supercell 12 Å wide. The electrons' smearing of 0.4 eV, with which the phonons were calculated, can hide a weak charge-density wave. For the sums over the Fermi surface, the phonons and their coupling were interpolated onto a much denser mesh.", "With an eighth of the points on the mesh for the Fermi surface, λ comes out within 1%, and the transition within 0.1 K. The full mesh's density of states is within 3% of the converged one. The phonons' own mesh wasn't refined. At q = (0, 0, 0.5), q = (0, 0.5, 0.5), q = (0.5, 0, 0.5) and q = (0.5, 0.5, 0.5) in the reciprocal axes of the cell that is given, where a distortion would double the primitive cell, the phonons are merely interpolated, so an instability there could be missed.", "Our own script gets the gap at 0 K, which is Δ and not 2Δ, from the isotropic transition by Mitrović's fit, the coherence length from that gap, and the penetration depth from λ and the plasma energy, as means over directions for a crystal without defects."], "caution": "The crystal's structure or ground state is in some doubt; see the notes after the results.", "values": {"electron_phonon_coupling_lambda": 0.59, "lambda_by_the_element_that_moves": {"La": 0.25, "Pd": 0.19, "Ga": 0.15}, "three_lowest_branches_share_of_lambda_percent": 38, "most_strongly_coupled_share_of_the_zone_that_gives_half_of_lambda_percent": 39, "superconducting_temperature_K": 1.2, "superconducting_temperature_at_other_mu_star_K": {"0.10": 1.8, "0.16": 0.74}, "superconducting_temperature_anisotropic_K": 1.2, "superconducting_temperature_by_mcmillans_formula_K": 1.4, "superconducting_temperature_by_allen_and_dynes_formula_K": 1.4, "superconducting_gap_meV": 0.18, "gap_spread_percent": 35, "london_penetration_depth_nm": 92, "coherence_length_nm": 260, "sommerfeld_coefficient_with_phonon_enhancement_mJ_per_K2_per_mol_of_formula_units": 5.5, "states_of_both_spins_at_fermi_level_per_eV_per_atom": 0.49, "plasma_energy_eV": 2.7, "root_mean_square_fermi_speed_1e6_m_per_s": 0.36, "coupling_weighted_logarithmic_mean_phonon_energy_meV": 7.8, "coupling_weighted_root_mean_square_phonon_energy_meV": 10, "lambda_times_mean_square_phonon_energy_meV2": 62, "phonon_energy_below_which_half_of_lambda_lies_meV": 8.2, "highest_phonon_energy_meV": 22}, "structure": {"cell": {"a": 7.289, "b": 4.642, "c": 7.707}, "sites": [["La", "4c", 0.0319, 0.25, 0.192], ["Pd", "4c", 0.2903, 0.25, 0.9023], ["Ga", "4c", 0.1638, 0.25, 0.5772]], "relaxed_in": "r²SCAN", "starting_structure": "a calculated one from the Open Quantum Materials Database"}, "ground_state": {"method": "r²SCAN", "program": "our DFT code", "energy_above_hull_meV_per_atom": 0, "magnetic_order": "none"}, "notes_on_the_results": {"notes": ["The anisotropic transition temperature is from equations that let the gap vary over the Fermi surface, and follow the density of states away from the Fermi level. At a quarter of that temperature, the middle 90% of the states at the Fermi level have gaps of 0.16 to 0.22 meV, a spread of 35% of their mean.", "The remaining notes are on the crystal's structure and ground state.", "Only estimates put some other structures of this formula higher, so one may still be lower. They rest partly on a stored DFT result in ABINIT's r²SCAN, shifted by a fit to the scale of our DFT code's r²SCAN, and partly on a structure that a learned potential relaxed, and DFT didn't."]}, "run_times": {"this_property": ["Our DFT code, r²SCAN single point (12 atoms, 54 k-points): 11 s on 4 vCPUs (AMD EPYC).", "Our DFT code, r²SCAN single point (12 atoms, 350 k-points): 10 s on 16 vCPUs (AMD EPYC).", "Our DFT code, r²SCAN relaxation (12 atoms, 144 k-points, 2 steps): 11 s on 16 vCPUs (AMD EPYC).", "Our DFT code, r²SCAN DFPT electron–phonon coupling with its ground state, Boltzmann resistivity and Eliashberg equations (12 atoms, 216 k-points, 8-point q-mesh, 4,096-point fine k- and q-mesh): 1.9 h on 60 vCPUs (Intel Xeon).", "Together these used 113 vCPU-hours."]}}